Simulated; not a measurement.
{"formula": "SrReF6", "space_group": "Fm-3m", "property": "effective masses", "method": {"name": "r²SCAN without spin–orbit coupling or phonons, as the bare bands' conductivity masses, averaged over each edge's carriers at 300 K", "program": "The DFT code and BoltzTraP2 26.3.1"}, "notes": ["The distance to the next band is the least at one k-point, among the states within 0.1 eV of the edge.", "The masses are averaged over magnetic domains.", "Spin–orbit coupling on its heavy atoms can change the masses markedly.", "The moments are held in their order, which a real crystal may have lost at 300 K. Another order, even of nearly the same energy, can halve or double a heavy mass.", "The remaining notes are on the crystal's structure and ground state.", "With spin–orbit coupling a gap in r²SCAN is usually too narrow, so it needn't be nearer the real one than the gap without.", "The magnetic orders were compared without spin–orbit coupling, which is strong on Re, and can change which is lowest.", "r²SCAN can choose the wrong magnetic order, or give one to a crystal that really has none."], "caution": "Some of these results are doubtful; see the notes after them.", "values": {"electron_mass_mₑ": 6.4, "electron_density_of_states_mass_mₑ": 6.9, "effective_density_of_conduction_states_at_300_K_per_cm3": 4.5e+20, "distance_to_the_next_conduction_band_of_its_spin_eV": 0.01, "hole_mass_mₑ": 16, "hole_density_of_states_mass_mₑ": 13, "effective_density_of_valence_states_at_300_K_per_cm3": 1.1e+21, "distance_to_the_next_valence_band_of_its_spin_eV": 0.0}, "structure": {"cell": {"a": 8.728}, "sites": [["Sr", "4a", 0, 0, 0], ["Re", "4b", 0.5, 0.5, 0.5], ["F", "24e", 0.2757, 0, 0]], "relaxed_in": "r²SCAN", "starting_structure": "a calculated one, made by putting other elements into a structure from the Materials Project or the Crystallography Open Database and relaxing it with the learned potential PET-OMat"}, "ground_state": {"method": "r²SCAN", "program": "dft", "energy_above_hull_meV_per_atom": 0, "magnetic_order": "antiferromagnetic"}, "notes_on_the_results": {"notes": ["The magnetic cell is twice as large as the crystal's primitive cell. That folds the bands, so the next band can be the same one, brought from another wavevector.", "The remaining notes are on the crystal's structure and ground state.", "Without a U, the gap in r²SCAN of a compound with moments on an open d shell can be several times too narrow."], "on_the_method": {"known_error": "We have no test on magnets or on bands as narrow as its electrons' and holes', whose masses depend strongly on the functional, and whose real carriers often hop as small polarons."}}, "run_times": {"this_property": ["r²SCAN single point with band energies, 4 runs (16 atoms, 108 k-points, spin-polarised): from 12 s (bands at 24 k-points) to 66 s (bands at 121 k-points) on 16 vCPUs (Intel Xeon), summing to 2.6 min.", "r²SCAN single point with band energies (16 atoms, 108 k-points, bands at 2 k-points, spin-polarised): 24 s on 4 vCPUs (Intel Xeon).", "BoltzTraP2, band interpolation and Boltzmann transport (16 atoms, 12 bands, 105 irreducible k-points): 5 s on 4 vCPUs (AMD EPYC).", "Together these used 44 vCPU-minutes."]}}